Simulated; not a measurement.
{"material": "Hf0.5Zr0.5O2 with Sc on 12.5% of the cation sites and Mo on 6.25% of the cation sites, stress-free", "series": ["Hf0.5Zr0.5O2 with 4 X on cation sites and 2 Mo on cation sites, in a cell of 32 formula units, stress-free: the element X changes", "Hf0.5Zr0.5O2 with 2n Sc on cation sites and n Mo on cation sites, in a cell of 32 formula units, stress-free: the number n changes", "Fluorite oxides with 4 Sc on cation sites and 2 Mo on cation sites, in a cell of 32 formula units, stress-free: the host changes"], "method": "Plane-wave PAW DFT in our DFT code, with static nuclei, in a neutral periodic cell of 32 formula units, Hf13Zr13Sc4Mo2O64. Structures were searched with the learned potential PET-MAD, which also proposed the steps, and relaxed on r²SCAN+rVV10's forces at the k-point (¼, ¼, ¼). Values in r²SCAN, PBEsol and LDA are each relaxed again in that functional, on its own lattice, and HSE06's are single points on the r²SCAN+rVV10 structures. Energies, gaps and charges are taken on four k-points that include Γ, after a search for lower electronic states, which also tries spin in the main method, and in the others if the gap is narrow. A gap is between the last filled and the first empty level there, a defect's included. The smooth cutoff is centred at 570 eV, or 510 eV in HSE06. The cell's edges are free and its angles held, but for the monoclinic phase's own. The polar phase's long axis is a, its polar and spacer layers alternate along b, and its polar axis is c. Space groups are those of the pure oxides. Each phase was tested for a plateau by relaxing its atoms further, towards 0.001 eV/Å, and then its cell if they moved, and any fall of over 0.5 meV per formula unit was kept. The cations are in one fixed quasi-random arrangement. Coordinations are Hoppe's effective ones, with their weighted bond lengths. The search for the tetragonal phase leans against forms in which Hf and Zr lose their eighth bond, and of two searches for a sevenfold phase, one that keeps it whole is preferred to one that half collapses. Two cells' levels are lined up by the mean electrostatic potential at their O atoms. There is no vibrational, surface or interface energy.", "known_errors": ["The checks against measurements give mean differences, for r²SCAN+rVV10 unless another method is named. Our marks were set beforehand. A value's is in brackets, and changes between compositions or stresses have to be within 50% of their size, with 80% going the right way.", "The polar phase's lattice constants, against measured ones of HfO2 with Ce, Y or Zr and of ZrO2: 0.6% off on 16 values (mark 1%). This met our marks.", "The HSE06 gap, against a film of Hf0.5Zr0.5O2: 6% too high on 1 value (mark 10%). This met our marks.", "The tetragonal phase's energy over the monoclinic's at 0 K, against the heats of that change in hot HfO2 and ZrO2: 28% too high on 2 values (mark 30%); the change is 98% off. This missed our marks.", "Whether the dopants with which one lab found a high remanent polarisation (Y, La, Sr, Ba, Nd, Sm and Er) favour polar over monoclinic HfO2, at 6.25%, more than those with a low one (Al, Ga, In, Mg, Co and Ni): 42 of 42 pairs go the right way. This met our marks. The order within either group wasn't tested.", "Which way HfO2's phases move with more Y, Sr, Ba, Mg or Ce, against experiment: 5 of 6 go the right way. This met our marks. The wrong one is Mg's.", "Other dopants weren't checked, nor the effects of vacancies or strain.", "VASP's r²SCAN+rVV10 differs by 6% on 23 energies (of 36 meV per formula unit on average).", "In undoped crystals, on 33 energies (of 47 meV per formula unit on average), the differences from the RPA are 6% for r²SCAN+rVV10, 33% for r²SCAN, 13% for PBEsol, 35% for LDA and 50% for HSE06.", "A doped cell's stress-free phases are searched twice, the second time harder. So a lower form may remain.", "Another quasi-random arrangement of the dopants changed 84 energies between phases by 24% on average, and 28 meV per formula unit at most."], "doubts": ["Some of these results are doubtful; see the notes after them."], "energy_over_the_polar_phase_meV_per_formula_unit": {"monoclinic (P2₁/c)": {"r²SCAN+rVV10": -41.1, "r²SCAN": -53.9, "PBEsol": -58.4, "LDA": -50.5, "HSE06": -60.8, "methods_agree_on_the_sign": "yes"}, "antipolar orthorhombic (Pbca)": {"r²SCAN+rVV10": -5.4, "r²SCAN": 0.5, "PBEsol": -3.6, "LDA": -8.0, "HSE06": 4.8, "methods_agree_on_the_sign": "no"}, "tetragonal (P4₂/nmc)": {"r²SCAN+rVV10": 12.6, "r²SCAN": 14.2, "PBEsol": 12.4, "LDA": 6.1, "HSE06": 6.9, "methods_agree_on_the_sign": "yes"}, "non-polar orthorhombic (Pbcn)": {"r²SCAN+rVV10": 53.2, "r²SCAN": 14.5, "PBEsol": 50.2, "HSE06": -14.1, "methods_agree_on_the_sign": "no among these, but there is no value in LDA"}}, "lowest_of_these": {"r²SCAN+rVV10": "monoclinic", "r²SCAN": "monoclinic", "PBEsol": "monoclinic", "LDA": "monoclinic", "HSE06": "monoclinic"}, "r²SCAN+rVV10_over_the_polar_phase_in_two_other_quasi_random_arrangements_searched_once_meV_per_formula_unit": [{"monoclinic": -38.1, "antipolar": -10.5, "tetragonal": 17.5, "Pbcn": 52.6}, {"monoclinic": -29.7, "antipolar": -15.8, "tetragonal": 19.8, "Pbcn": 51.8}], "changes": {"from": "Hf0.5Zr0.5O2, stress-free", "the monoclinic (P2₁/c) phase's energy over the polar phase's, in meV per formula unit": {"r²SCAN+rVV10": -2.2, "r²SCAN": 1.8, "PBEsol": -2.0, "LDA": -6.3, "HSE06": 4.8, "methods_agree_on_the_sign": "no"}, "the antipolar orthorhombic (Pbca) phase's energy over the polar phase's, in meV per formula unit": {"r²SCAN+rVV10": 11.4, "r²SCAN": 13.5, "PBEsol": 10.4, "LDA": 7.9, "HSE06": 15.3, "methods_agree_on_the_sign": "yes"}, "the tetragonal (P4₂/nmc) phase's energy over the polar phase's, in meV per formula unit": {"r²SCAN+rVV10": -41.3, "r²SCAN": -42.2, "PBEsol": -38.1, "LDA": -33.1, "HSE06": -47.3, "methods_agree_on_the_sign": "yes"}, "the non-polar orthorhombic (Pbcn) phase's energy over the polar phase's, in meV per formula unit": {"r²SCAN+rVV10": -35.1, "r²SCAN": -32.0, "PBEsol": -35.3, "HSE06": -33.6, "methods_agree_on_the_sign": "yes among these, but there is no value in LDA"}, "the polar phase's gap, in eV": {"r²SCAN+rVV10": -2.52, "r²SCAN": -2.48, "PBEsol": -2.24, "LDA": -2.3, "HSE06": -2.69, "methods_agree_on_the_sign": "yes"}, "the polar phase's last filled and first empty levels, in eV": {"HSE06": [0.16, -2.53]}}, "phases": {"polar orthorhombic (Pca2₁)": {"search": "PET-MAD relaxed 51 starts, of which 51 kept this phase, and r²SCAN+rVV10 refined 2.", "r²SCAN+rVV10": {"a_b_c_A": [5.254, 5.024, 5.053], "volume_per_cation_site_A3": 33.34, "by_element": {"Sc": {"coordination": 6.4, "bond_A": 2.149, "bader_charge_e": 2.13}, "Hf": {"coordination": 6.7, "bond_A": 2.127, "bader_charge_e": 2.73}, "Zr": {"coordination": 6.6, "bond_A": 2.137, "bader_charge_e": 2.69}, "Mo": {"coordination": 5.2, "bond_A": 1.91, "bader_charge_e": 2.84}, "O": {"coordination": 3.2, "bond_A": 2.109, "bader_charge_e": -1.32}}, "mean_anion_shifts_from_fluorite_A": {"tetragonal_along_a": 0.366, "polar_along_c": 0.266, "antipolar_along_c": 0.272}, "rms_shift_from_the_pure_phase_A": 0.1}, "r²SCAN": {"a_b_c_A": [5.276, 5.037, 5.069]}, "PBEsol": {"a_b_c_A": [5.244, 5.019, 5.046]}, "LDA": {"a_b_c_A": [5.191, 4.978, 5.001]}, "gap_eV": {"r²SCAN+rVV10": 2.06, "r²SCAN": 2.1, "PBEsol": 1.79, "LDA": 1.75, "HSE06": 3.03}}, "monoclinic (P2₁/c)": {"search": "PET-MAD relaxed 51 starts, of which 51 kept this phase, and r²SCAN+rVV10 refined 2.", "r²SCAN+rVV10": {"a_b_c_A": [5.248, 5.087, 5.191], "angles_deg": [90.0, 90.0, 99.1], "volume_per_cation_site_A3": 34.21, "by_element": {"Sc": {"coordination": 6.5, "bond_A": 2.146, "bader_charge_e": 2.12}, "Hf": {"coordination": 6.7, "bond_A": 2.124, "bader_charge_e": 2.72}, "Zr": {"coordination": 6.6, "bond_A": 2.134, "bader_charge_e": 2.68}, "Mo": {"coordination": 5.9, "bond_A": 1.952, "bader_charge_e": 2.85}, "O": {"coordination": 3.3, "bond_A": 2.115, "bader_charge_e": -1.32}}}, "r²SCAN": {"a_b_c_A": [5.293, 5.113, 5.186], "angles_deg": [90.0, 90.0, 99.4]}, "PBEsol": {"a_b_c_A": [5.258, 5.091, 5.177], "angles_deg": [90.0, 90.0, 99.5]}, "LDA": {"a_b_c_A": [5.196, 5.044, 5.143], "angles_deg": [90.0, 90.0, 99.5]}, "gap_eV": {"r²SCAN+rVV10": 2.01, "r²SCAN": 1.98, "PBEsol": 1.71, "LDA": 1.74, "HSE06": 2.96}, "last_filled_and_first_empty_levels'_shifts_from_the_polar_phase_eV": {"HSE06": [0.02, -0.04]}}, "antipolar orthorhombic (Pbca)": {"search": "PET-MAD relaxed 51 starts, of which 51 kept this phase, and r²SCAN+rVV10 refined 2.", "r²SCAN+rVV10": {"a_b_c_A": [5.225, 4.997, 5.052], "volume_per_cation_site_A3": 32.97, "by_element": {"Sc": {"coordination": 6.7, "bond_A": 2.161, "bader_charge_e": 2.14}, "Hf": {"coordination": 6.8, "bond_A": 2.131, "bader_charge_e": 2.73}, "Zr": {"coordination": 6.7, "bond_A": 2.14, "bader_charge_e": 2.69}, "Mo": {"coordination": 5.9, "bond_A": 1.95, "bader_charge_e": 2.84}, "O": {"coordination": 3.3, "bond_A": 2.116, "bader_charge_e": -1.32}}}, "r²SCAN": {"a_b_c_A": [5.235, 5.013, 5.067]}, "PBEsol": {"a_b_c_A": [5.217, 4.992, 5.045]}, "LDA": {"a_b_c_A": [5.175, 4.95, 5.0]}, "gap_eV": {"r²SCAN+rVV10": 2.06, "r²SCAN": 2.08, "PBEsol": 1.79, "LDA": 1.75, "HSE06": 3.02}, "last_filled_and_first_empty_levels'_shifts_from_the_polar_phase_eV": {"HSE06": [-0.11, -0.11]}}, "tetragonal (P4₂/nmc)": {"search": "PET-MAD relaxed 51 starts, of which 51 kept this phase, and r²SCAN+rVV10 refined 2.", "r²SCAN+rVV10": {"a_b_c_A": [5.179, 5.071, 5.058], "volume_per_cation_site_A3": 33.21, "by_element": {"Sc": {"coordination": 6.7, "bond_A": 2.173, "bader_charge_e": 2.14}, "Hf": {"coordination": 6.6, "bond_A": 2.134, "bader_charge_e": 2.73}, "Zr": {"coordination": 6.8, "bond_A": 2.155, "bader_charge_e": 2.7}, "Mo": {"coordination": 4.2, "bond_A": 1.815, "bader_charge_e": 2.84}, "O": {"coordination": 3.2, "bond_A": 2.106, "bader_charge_e": -1.33}}, "rms_shift_from_the_pure_phase_A": 0.21, "share_of_Hf_and_Zr_with_eight_bonds_of_those_that_vacancies_allow": 0.81}, "r²SCAN": {"a_b_c_A": [5.205, 5.082, 5.069]}, "PBEsol": {"a_b_c_A": [5.164, 5.07, 5.052]}, "LDA": {"a_b_c_A": [5.095, 5.028, 5.009]}, "gap_eV": {"r²SCAN+rVV10": 2.57, "r²SCAN": 2.58, "PBEsol": 2.32, "LDA": 2.27, "HSE06": 3.58}, "last_filled_and_first_empty_levels'_shifts_from_the_polar_phase_eV": {"HSE06": [-0.14, 0.41]}}, "non-polar orthorhombic (Pbcn)": {"search": "PET-MAD relaxed 51 starts, of which 51 kept this phase, and r²SCAN+rVV10 refined 2.", "r²SCAN+rVV10": {"a_b_c_A": [5.69, 4.926, 5.188], "volume_per_cation_site_A3": 36.36, "by_element": {"Sc": {"coordination": 5.7, "bond_A": 2.101, "bader_charge_e": 2.14}, "Hf": {"coordination": 5.7, "bond_A": 2.074, "bader_charge_e": 2.73}, "Zr": {"coordination": 5.7, "bond_A": 2.091, "bader_charge_e": 2.7}, "Mo": {"coordination": 5.0, "bond_A": 1.874, "bader_charge_e": 2.88}, "O": {"coordination": 2.8, "bond_A": 2.059, "bader_charge_e": -1.33}}}, "r²SCAN": {"a_b_c_A": [5.734, 4.921, 5.212]}, "PBEsol": {"a_b_c_A": [5.7, 4.916, 5.185]}, "gap_eV": {"r²SCAN+rVV10": 2.55, "r²SCAN": 2.58, "PBEsol": 2.3, "HSE06": 3.52}, "last_filled_and_first_empty_levels'_shifts_from_the_polar_phase_eV": {"HSE06": [-0.31, 0.18]}}}, "r²SCAN+rVV10_structure_of_the_polar_phase": {"cell_A": [[10.507, 0.0, 0.0], [0.0, 10.048, 0.0], [0.0, 0.0, 10.106]], "fractional_positions": {"Sc": "0.0150 0.0075 0.9986; 0.5232 0.5091 0.5064; 0.4843 0.7386 0.7454; 0.7374 0.5100 0.2591", "Hf": "0.0133 0.0101 0.5002; 0.9857 0.2397 0.7507; 0.0137 0.5120 0.5002; 0.9810 0.7435 0.2526; 0.2625 0.2400 0.4995; 0.2657 0.7397 0.5012; 0.4850 0.2421 0.7508; 0.5163 0.5130 0.9893; 0.4875 0.7368 0.2457; 0.7346 0.0102 0.7504; 0.7681 0.2413 0.0012; 0.7682 0.2485 0.5053; 0.7660 0.7382 0.0001", "Zr": "0.9799 0.2429 0.2487; 0.0138 0.5092 0.9987; 0.9820 0.7462 0.7530; 0.2280 0.0045 0.2508; 0.2341 0.0068 0.7491; 0.2608 0.2424 0.9924; 0.2371 0.5110 0.7443; 0.2706 0.7464 0.9934; 0.5196 0.0060 0.9998; 0.5116 0.9973 0.5077; 0.7380 0.0060 0.2478; 0.7328 0.5105 0.7488; 0.7611 0.7407 0.4989", "Mo": "0.2332 0.5123 0.2475; 0.4897 0.2377 0.2623", "O": "0.1390 0.1489 0.1279; 0.1127 0.1456 0.3768; 0.1339 0.1451 0.6230; 0.1192 0.1485 0.8729; 0.0691 0.4208 0.1914; 0.1903 0.4152 0.4176; 0.0700 0.4077 0.6735; 0.1829 0.4108 0.9284; 0.1487 0.6368 0.1327; 0.1150 0.6429 0.3728; 0.1318 0.6465 0.6239; 0.1169 0.6450 0.8779; 0.0677 0.9051 0.1789; 0.1811 0.9099 0.4294; 0.0652 0.9118 0.6766; 0.1820 0.9084 0.9243; 0.3971 0.1344 0.1360; 0.3628 0.1073 0.3743; 0.3830 0.1106 0.6244; 0.3671 0.1031 0.8799; 0.3035 0.3631 0.1860; 0.4353 0.3337 0.4110; 0.3187 0.3415 0.6714; 0.4292 0.3427 0.9266; 0.3834 0.5984 0.1244; 0.3508 0.6026 0.3602; 0.3791 0.6042 0.6152; 0.3696 0.6049 0.8713; 0.3223 0.8465 0.1729; 0.4315 0.8335 0.4242; 0.3182 0.8440 0.6713; 0.4350 0.8397 0.9303; 0.6373 0.1441 0.1282; 0.6053 0.1469 0.3685; 0.6345 0.1457 0.6215; 0.6161 0.1455 0.8749; 0.5487 0.3810 0.1807; 0.6817 0.4058 0.4301; 0.5677 0.4074 0.6838; 0.6803 0.4083 0.9336; 0.6301 0.6321 0.1234; 0.6128 0.6462 0.3736; 0.6349 0.6417 0.6233; 0.6191 0.6465 0.8734; 0.5670 0.9075 0.1801; 0.6819 0.9157 0.4315; 0.5670 0.9119 0.6813; 0.6848 0.9122 0.9331; 0.8848 0.1047 0.1254; 0.8609 0.1117 0.3764; 0.8853 0.1057 0.6258; 0.8646 0.1104 0.8726; 0.8182 0.3444 0.1765; 0.9364 0.3421 0.4325; 0.8200 0.3409 0.6811; 0.9359 0.3405 0.9304; 0.8916 0.6134 0.1231; 0.8668 0.6068 0.3765; 0.8843 0.6069 0.6249; 0.8662 0.6028 0.8758; 0.8121 0.8358 0.1820; 0.9303 0.8445 0.4263; 0.8149 0.8418 0.6793; 0.9287 0.8395 0.9295"}}, "notes_on_the_results": {"doubts": ["In LDA, the Pbcn phase relaxed to a structure nearer to the tetragonal phase. It ended 0.22 Å rms from the pure tetragonal phase, with 0 atoms over 0.7 Å from its sites, and 12% of the way to the monoclinic phase."]}, "run_times": ["one phase's search with PET-MAD, and its r²SCAN+rVV10 relaxations in our DFT code, 20 runs (96 atoms): 134 to 674 s each on 8 vCPUs (AMD EPYC, AMD EPYC 9755, Intel Xeon, Intel Xeon 6975P-C).", "tighter r²SCAN+rVV10 relaxations of the phases in our DFT code, 15 runs (96 atoms): 59 to 116 s each on 8 vCPUs (AMD EPYC 9755).", "r²SCAN+rVV10 single points in our DFT code, with a search for lower electronic states and Bader charges (96 atoms): 2,171 s on 8 vCPUs (AMD EPYC 9755).", "the phases, bands and saddle relaxed again in r²SCAN, in our DFT code, with steps from PET-MAD (96 atoms): 2,788 s on 8 vCPUs (AMD EPYC 9755).", "tighter r²SCAN relaxations of the phases in our DFT code (96 atoms): 338 s on 8 vCPUs (AMD EPYC 9755).", "r²SCAN single points in our DFT code, with a search for lower electronic states (96 atoms): 904 s on 8 vCPUs (AMD EPYC 9755).", "the phases, bands and saddle relaxed again in PBEsol, in our DFT code, with steps from PET-MAD (96 atoms): 2,246 s on 8 vCPUs (AMD EPYC 9755).", "tighter PBEsol relaxations of the phases in our DFT code (96 atoms): 241 s on 8 vCPUs (AMD EPYC 9755).", "PBEsol single points in our DFT code, with a search for lower electronic states (96 atoms): 297 s on 8 vCPUs (AMD EPYC 9755).", "the phases, bands and saddle relaxed again in LDA, in our DFT code, with steps from PET-MAD (96 atoms): 3,826 s on 8 vCPUs (AMD EPYC 9755).", "tighter LDA relaxations of the phases in our DFT code (96 atoms): 219 s on 8 vCPUs (AMD EPYC 9755).", "LDA single points in our DFT code, with a search for lower electronic states (96 atoms): 171 s on 8 vCPUs (AMD EPYC 9755).", "HSE06 single points in our DFT code, with a search for lower electronic states, 2 runs (96 atoms): 77 to 88 s each on one H100.", "r²SCAN+rVV10 single points in our DFT code, with a search for lower electronic states, 3 runs (96 atoms): 201 to 290 s each on 8 vCPUs (AMD EPYC 9755)."]}